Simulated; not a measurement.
{"formula": "CaNi2Al4", "space_group": "Pnma", "property": "relaxed structure and formation energy", "method": {"name": "r²SCAN", "program": "dft", "known_error": "On alloys and other crystals with few anions or none in our tests, it missed measured formation enthalpies by 0.05 eV per atom and volumes by 1.5% on average. Its competing phases and elements may have used any of our builds. Put on one zero, their energies agreed within 0.13 meV per atom in nine of ten, but about one magnetic run in fifty ended in another state."}, "notes": ["The hull is built from a list of measured and predicted phases of these elements, in the same method. Most of those were relaxed by a learned potential and then loosely by DFT, which in a few left the potential's cell as it was.", "In our tests the cohesive energies of 22 transition metals missed by 0.4 eV per atom on average, and a compound carries its elements' errors in proportion.", "The states at the Fermi level are averaged over about 0.1 eV.", "A label such as Ni1 counts that element's sites, in the structure's order.", "The formation energy is relative to fcc Ca, ferromagnetic fcc Ni and fcc Al.", "Our list of phases has no other structure of this formula, so none was compared."], "structure": {"cell": {"a": 16.73, "b": 4.13, "c": 6.415}, "sites": [["Ca", "4c", 0.1389, 0.25, 0.0218], ["Ni", "4c", 0.2176, 0.25, 0.5337], ["Ni", "4c", 0.4618, 0.25, 0.7496], ["Al", "4c", 0.0733, 0.25, 0.5015], ["Al", "4c", 0.3029, 0.25, 0.231], ["Al", "4c", 0.3128, 0.25, 0.831], ["Al", "4c", 0.4686, 0.25, 0.3344]], "relaxed_in": "r²SCAN", "before_relaxation": {"source": "a guess, made by putting other elements into a known structure and scaling its cell", "space_group": "Pnma", "cell": {"a": 16.843, "b": 4.234, "c": 6.505}, "sites": [["Ca", "4c", 0.1411, 0.25, 0.0172], ["Ni", "4c", 0.2159, 0.25, 0.5257], ["Ni", "4c", 0.4631, 0.25, 0.7511], ["Al", "4c", 0.0692, 0.25, 0.4823], ["Al", "4c", 0.313, 0.25, 0.2281], ["Al", "4c", 0.3147, 0.25, 0.8189], ["Al", "4c", 0.4624, 0.25, 0.3496]]}}, "values": {"formation_energy_eV_per_atom": -0.425, "energy_above_hull_meV_per_atom": 122, "cohesive_energy_eV_per_atom": 4.1, "band_gap_eV": 0.0, "states_at_fermi_level_per_eV_per_atom": 0.37, "unenhanced_sommerfeld_coefficient_mJ_per_K2_per_mol_of_atoms": 0.87, "density_g_per_cm3": 3.98, "volume_Å3_per_atom": 15.83, "magnetic_order": "none", "dimensions_of_bonding": 3, "is_polar": false, "nearest_neighbours_Å": {"Ni–Al": 2.41, "Ca–Al": 2.95}, "neighbours": {"Ca": "11 Al at 2.95 to 3.51 Å and 7 Ni at 3.04 to 3.54 Å", "Ni1": "7 Al at 2.41 to 2.49 Å and 2 Ca at 3.17 Å", "Ni2": "7 Al at 2.43 to 2.69 Å and 2 Ca at 3.04 Å", "Al1": "4 Ni (1 at 2.42, 1 at 2.46 and 2 at 2.69 Å), 9 Al at 2.78 to 3.27 Å and 2 Ca at 3.27 and 3.51 Å", "Al2": "3 Ni (1 at 2.41 and 2 at 2.45 Å), 4 Al (1 at 2.57, 1 at 2.85 and 2 at 2.90 Å) and 3 Ca (2 at 2.95 and 1 at 3.05 Å)", "Al3": "4 Ni (3 at 2.49 and 1 at 2.55 Å), 5 Al (1 at 2.57, 2 at 2.90 and 2 at 3.01 Å) and 3 Ca (2 at 2.98 and 1 at 3.16 Å)", "Al4": "3 Ni (2 at 2.43 and 1 at 2.67 Å), 6 Al at 2.78 to 3.14 Å and 3 Ca at 2.99 Å"}, "shortest_distances_of_other_pairs_Å": {"Ni–Ni": 3.97}, "lowest_mixture_of_other_formulas": [{"formula": "Ni3Al4", "space_group": "Ia-3d", "share_of_atoms": 0.5, "formation_energy_eV_per_atom": -0.654, "structure_is_from": "the Materials Project"}, {"formula": "CaNiAl2", "space_group": "Cmcm", "share_of_atoms": 0.286, "formation_energy_eV_per_atom": -0.5, "structure_is_by_analogy": true}, {"formula": "CaAl2", "space_group": "Fd-3m", "share_of_atoms": 0.214, "formation_energy_eV_per_atom": -0.363, "structure_is_from": "the Materials Project"}], "energy_above_that_mixture_meV_per_atom": 122}, "notes_on_the_results": {"notes": ["DFT reaches this structure both by itself and after a learned potential has taken the relaxation's first steps. No distortion of lower symmetry was looked for, except any that an order of spins or orbitals brings, so the crystal may be unstable against one.", "No lower state came from starting with parallel spins."]}, "run_times": {"relaxation_and_ground_state": ["The learned potential PET-OMat, first guess at the structure, which DFT may not use (28 atoms): 8 s on 4 vCPUs (Intel Xeon).", "r²SCAN single point, 2 runs (28 atoms, 24 k-points, spin-polarised): 39 to 41 s each on 4 vCPUs (Intel Xeon).", "r²SCAN single point, 4 runs (28 atoms): from 11 s (84 k-points, light settings) to 33 s (84 k-points, spin-polarised, light settings) on 16 vCPUs, summing to 80 s.", "r²SCAN relaxation, 3 runs (28 atoms, 4 steps): from 7 s (32 k-points) to 51 s (192 k-points) on 16 vCPUs, summing to 68 s.", "r²SCAN single point with band energies (28 atoms, 100 k-points, bands at 120 k-points): 19 s on 16 vCPUs (AMD EPYC).", "Together these used 50 vCPU-minutes."]}}